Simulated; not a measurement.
{"film": "amorphous In–Ga oxide (In:Ga = 3:1)", "defect": "an oxygen vacancy", "method": "Plane-wave PAW DFT in VASP 6.6.1, with the potentials In_d, Ga_d_GW, Zn, O and H, at 450 eV, in a periodic amorphous cell of about 72 metal atoms, made self-consistent at the one k-point (¼, ¼, ¼). Each run begins with a rough one in PBEsol, which in a charged cell gives a BRMIX warning, as it starts from neutral atoms. Every run is a single point at a structure that r²SCAN relaxed in our DFT code, in a cell that a learned potential had quenched. A defect's structure is a minimum from a search about one site. It needn't be the lowest there, nor its charge the stable one. The cell has one defect for about 100 O, and a uniform background cancels any charge. Its O are matched to the perfect film's by the least movement, which also names any vacant site, and a distance from the defect is from the nearest of that site and its H. r²SCAN and LAK are meta-GGAs, and HSE06 is a screened hybrid. A quadrupole coupling, as NMR sees it, is C_Q = eQV_zz/h, where V_zz is the largest principal value in size of the electric field gradient at the nucleus, with the atoms at rest and no spin. η is that tensor's asymmetry, from 0 to 1, and near 1 the sign of C_Q means little. Q is 2.85783 for ²H, −25.58 for ¹⁷O, 772 for ¹¹⁵In, 107 for ⁷¹Ga and 122 for ⁶⁷Zn, in mb (Pyykkö, Mol. Phys. 116, 1328, 2018), the last good to 8%. The cores are frozen, so their polarisation is left out. The atoms described are any H, any hydroxyl's O, the nearest metal to any H on metal and, where electrons are trapped, the nearby metal or pair of metals whose spheres gain most s electrons in r²SCAN. Beside an H, those must also match the metals that hold the electrons in our DFT code. If that leaves no O or no metal, the most changed one is added, which is that within 4 Å whose 1s level the defect moves most, up or down. In, Ga and Zn count as bonded to O within 2.65, 2.35 and 2.5 Å, and to H within 2.45, 2.2 and 2.25, and H to O within 1.3.", "film's_making": "The film is modelled by 8 cubic, periodic and stoichiometric cells of 180 atoms, with no surface and no hydrogen of their own. A learned potential cooled each from a melt, at 10 K/ps from 1,900 to 700 K, at no pressure. r²SCAN relaxed the cells to zero pressure, though a cube keeps a shear stress of about 1 GPa, and aged them: it put a vacancy (neutral, and +2) or a proton at each O, or a hydride beside each metal atom, relaxed, undid that and relaxed again, and kept any form that was over 0.04 eV lower with no O–O or metal–metal bond. A wider search can still find lower ones. A sputtered or ALD film isn't made so, and its structure may differ.", "known_errors": "Against PySCF's r²SCAN with all electrons in 11 small molecules, the gradients at In, Ga and Zn were on average 10 to 12% too small with the usual potentials, and 2 to 4% with semicore ones, which free the next s and p shells. With either they were about 4% too small at O, and 3% too large at H. In four cells of amorphous InGaZnO₄, semicore potentials raised In's by 10%, Ga's by 9% and Zn's by 4%. No value here is corrected for that. In five defects' cells with the usual potentials, a cutoff of 600 eV or four k-points moved an element's in r²SCAN by under 1% on average. No larger cell was tried, and no second code has repeated a film.", "lab_check": "Against seven measured couplings of Zn, Ga and O in crystalline oxides and hydroxides, r²SCAN's median miss was 20%, which misses our bar of 15%, LAK's 20% and HSE06's 18%. r²SCAN's were 20 to 26% too small at three Ga, 43% at the one Zn, and up to 17% too large at three O. With semicore potentials, which we tried afterwards, its median miss was 18%. We found none at In or H, or in a film.", "series": "Quadrupole couplings: oxygen vacancies in amorphous In–Ga oxide (In:Ga = 3:1)", "cell": {"name": "cell 1, site 148", "atoms_with_no_defect": "In54 Ga18 O108", "side_Å": 13.27, "film's_density_g/cm³": 6.51}, "charge": "0", "metals_about_the_vacant_site_in_the_perfect_film": "InGa2", "atoms_within_4_Å_of_the_defect_or_described_below,_by_their_numbers_in_this_cell,_xyz_in_Å": "the vacant site: 0.00 0.00 0.00; Ga 60: 1.78 -0.01 0.90; In 37: -0.54 0.99 1.68; O 142: 0.08 1.43 -2.01; O 147: 1.83 -1.87 0.07; Ga 63: -0.50 -0.21 -2.63; O 126: 2.70 0.77 -0.53; O 149: -2.13 2.00 0.56; O 115: -1.38 -1.80 -2.01; Ga 58: 1.80 2.08 -1.68; O 74: 1.09 -1.13 -2.89; O 75: -3.31 -0.39 0.84; O 97: 2.05 1.46 2.34; In 16: -3.16 -1.03 -1.14; O 111: -2.39 0.56 -2.52; In 19: 0.52 -3.35 1.02; O 125: 0.47 -2.08 2.83; O 108: -1.73 0.20 3.27; In 0: -2.46 2.37 -1.44; O 172: -1.56 -3.36 0.45; O 77: 3.00 -0.94 2.19; In 26: 2.12 -2.64 -1.90; O 104: -0.70 2.87 2.61; O 162: 2.08 3.38 -0.31", "about_this_form": ["In r²SCAN this form's highest filled level lies 0.3 to 0.7 eV under the conduction edge. "], "nuclei": [{"nucleus": "¹⁷O of atom 115", "is": "the most changed O within 4 Å", "neighbours_(and_how_many_O_each_metal_has)": "Ga at 1.91 Å (5 O), Ga at 1.93 Å (5 O), In at 2.13 Å (5 O)", "from_the_defect_Å": 3.03, "in_the_perfect_film": "Ga at 1.92 Å (5 O), Ga at 1.95 Å (5 O), In at 2.11 Å (5 O)", "moved_from_there_Å": 0.05, "in_the_perfect_film_in_r²SCAN": {"C_Q_MHz": 3.99, "η": 0.74}, "C_Q_MHz": {"r²SCAN": 3.58, "LAK": 3.42, "HSE06": 3.7}, "η": {"r²SCAN": 0.63, "LAK": 0.7, "HSE06": 0.59}}, {"nucleus": "¹¹⁵In of atom 37", "is": "a metal with a share of the trapped electrons", "neighbours": "O at 2.10, 2.14 and 2.19 Å; nearest metal Ga at 2.64 Å", "from_the_defect_Å": 2.02, "in_the_perfect_film": "O at 2.08, 2.10, 2.13, 2.14 and 2.19 Å; nearest metal Ga at 2.97 Å", "moved_from_there_Å": 0.23, "s_electrons_gained_in_r²SCAN": 0.18, "in_the_perfect_film_in_r²SCAN": {"C_Q_MHz": -157, "η": 0.58}, "C_Q_MHz": {"r²SCAN": -392, "LAK": -402, "HSE06": -421}, "η": {"r²SCAN": 0.21, "LAK": 0.2, "HSE06": 0.21}}, {"nucleus": "⁷¹Ga of atom 60", "is": "a metal with a share of the trapped electrons", "neighbours": "O at 1.87, 2.00, 2.04 and 2.08 Å; nearest metal In at 2.64 Å", "from_the_defect_Å": 1.99, "in_the_perfect_film": "O at 1.87, 1.91, 1.93, 1.93 and 2.12 Å; nearest metal In at 2.97 Å", "moved_from_there_Å": 0.29, "s_electrons_gained_in_r²SCAN": 0.07, "in_the_perfect_film_in_r²SCAN": {"C_Q_MHz": -14.2, "η": 0.58}, "C_Q_MHz": {"r²SCAN": -10.4, "LAK": -11.5, "HSE06": -11.1}, "η": {"r²SCAN": 0.18, "LAK": 0.11, "HSE06": 0.16}}], "other_atoms_within_4_Å": {"columns": "the atom (and its neighbours), its distance from the defect in Å, C_Q in MHz in the perfect film in r²SCAN, the same here in r²SCAN, LAK and HSE06, and η here in r²SCAN", "rows": ["O 142 (Ga2, was InGa2) 2.47 4.56 -4.57 -4.30 -4.81 0.53", "O 147 (In3Ga) 2.62 2.58 3.16 2.98 3.29 0.70", "Ga 63 (5 O) 2.68 -17.8 34.2 34.4 35.2 0.33", "O 126 (Ga3) 2.85 3.72 4.71 4.40 4.93 0.61", "O 149 (In4) 2.97 3.27 3.20 3.06 3.30 0.65", "Ga 58 (5 O) 3.22 16.4 11.5 11.5 11.9 0.73", "O 74 (In2Ga) 3.29 5.86 6.18 5.79 6.43 0.28", "O 75 (In2Ga) 3.44 5.53 5.62 5.32 5.82 0.74", "O 97 (In2Ga) 3.44 -3.94 4.09 3.83 4.21 0.27", "In 16 (5 O) 3.52 -231 -195 -191 -204 0.53", "O 111 (In3Ga) 3.52 2.06 -2.48 -2.39 -2.59 0.85", "In 19 (6 O) 3.54 203 188 184 198 0.59", "O 125 (In2Ga) 3.54 4.88 5.18 4.98 5.37 0.35", "O 108 (In3) 3.70 6.05 5.87 5.48 6.12 0.42", "In 0 (5 O) 3.71 180 302 299 316 0.64", "O 172 (In2Ga) 3.73 4.51 4.53 4.22 4.73 0.56", "O 77 (In2Ga2) 3.83 2.35 -1.92 -1.93 -1.91 0.23", "In 26 (6 O) 3.88 -243 -183 -181 -192 0.90", "O 104 (In2Ga) 3.94 5.65 5.73 5.38 5.99 0.31", "O 162 (In2Ga) 3.98 -4.25 -4.54 -4.23 -4.76 0.85"]}, "run_times": ["r²SCAN ground state, with core levels and field gradients, in VASP, 2 runs (179 to 180 atoms): 640 to 720 s each on 16 vCPUs (Intel Xeon).", "LAK ground state, with core levels and field gradients, in VASP (179 atoms): 809 s on 16 vCPUs (Intel Xeon).", "HSE06 ground state, with core levels and field gradients, in VASP (179 atoms): 3,079 s on 16 vCPUs (Intel Xeon)."]}